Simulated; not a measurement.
{"formula": "CsLu7Se11", "space_group": "Cmce", "property": "relaxed structure and ground state", "method": {"name": "LDA", "program": "dft", "in_general": "The crystal is relaxed with density functional theory in a plane-wave PAW code, using LDA, the local density approximation, with spin. DFT starts from a learned potential's guess (PET-MAD or PET-OMat) where that lies near the starting structure, and from the starting structure too where the guess goes far. A few collinear magnetic orders are tried wherever a moment survives, and the relaxation keeps the starting symmetry unless such an order lowers it. All this is at 0 K, for perfectly ordered crystals, without zero-point energy, spin–orbit coupling, a Hubbard U or long-range dispersion forces.", "caveats": ["Its PAW files were made for PBE, and in tests two programs' LDA formation energies typically differed by 0.01 eV per atom, and by 0.02 in oxides."]}, "values": {"volume_Å3_per_atom": 26.46, "density_g_per_cm3": 7.35, "formation_energy_eV_per_atom": -1.807, "band_gap_eV": 1.08, "least_direct_gap_eV": 1.21, "magnetic_order": "none"}, "structure": {"cell": {"a": 15.512, "b": 13.561, "c": 19.118}, "sites": [["Cs", "8f", 0, 0.0845, 0.0965], ["Lu", "8c", 0.25, 0.25, 0], ["Lu", "8d", 0.3747, 0, 0], ["Lu", "8f", 0, 0.0937, 0.6742], ["Lu", "16g", 0.1264, 0.1738, 0.3292], ["Lu", "16g", 0.2461, 0.082, 0.8403], ["Se", "8e", 0.25, 0.2588, 0.25], ["Se", "8f", 0, 0.0776, 0.4119], ["Se", "8f", 0, 0.2381, 0.2457], ["Se", "16g", 0.1237, 0.1652, 0.582], ["Se", "16g", 0.1248, 0.1695, 0.9179], ["Se", "16g", 0.1282, 0.0009, 0.7474], ["Se", "16g", 0.2485, 0.0856, 0.4172]], "relaxed_in": "LDA", "starting_structure": "a measured one from the Crystallography Open Database", "before_relaxation": {"space_group": "Cmce", "cell": {"a": 15.849, "b": 13.858, "c": 19.509}, "sites": [["Cs", "8f", 0, 0.0869, 0.0931], ["Lu", "8c", 0.25, 0.25, 0], ["Lu", "8d", 0.3752, 0, 0], ["Lu", "8f", 0, 0.0953, 0.6754], ["Lu", "16g", 0.1266, 0.1742, 0.3281], ["Lu", "16g", 0.2456, 0.0816, 0.8405], ["Se", "8e", 0.25, 0.2606, 0.25], ["Se", "8f", 0, 0.0756, 0.4104], ["Se", "8f", 0, 0.237, 0.2459], ["Se", "16g", 0.1244, 0.1634, 0.5818], ["Se", "16g", 0.1264, 0.1703, 0.9175], ["Se", "16g", 0.1288, 0.0015, 0.7468], ["Se", "16g", 0.2468, 0.0861, 0.417]]}}, "measured": ["Measured at an unlisted temperature: a = 15.849 Å, b = 13.858 Å and c = 19.509 Å (Lin et al., Inorganic Chemistry, 2012; COD 4328907). The relaxed volume is 6.1% smaller. In the measured cell, the relaxed fractional coordinates put every atom within 0.08 Å of its measured place."], "notes_on_the_results": {"notes": ["Relaxed CsLu₇Se₁₁: space group Cmce, 76 atoms in the primitive cell, 26.46 Å³ per atom, 7.35 g/cm³", "Neighbours: Cs has 11 Se at 3.53 to 4.09 Å. Lu1, Lu2, Lu3 and Lu4 have 6 Se at 2.66 to 2.85 Å [LuSe₆ octahedron, angles 85 to 98°]. Lu5 has 6 Se at 2.67 to 2.80 Å and 1 Lu at 3.46 Å [LuSe₆ octahedron, angles 85 to 95°]. Se1 has 4 Lu (2 at 2.70 and 2 at 2.77 Å). Se2 has 5 Lu (2 at 2.78, 2 at 2.84 and 1 at 2.85 Å). Se3 has 3 Lu (1 at 2.66 and 2 at 2.67 Å) and 1 Cs at 3.53 Å. Se4 and Se6 have 4 Lu at 2.73 to 2.80 Å and 1 Cs at 3.77 to 3.91 Å. Se5 has 3 Lu (1 at 2.67, 1 at 2.72 and 1 at 2.73 Å) and 2 Cs at 3.96 and 4.09 Å. Se7 has 4 Lu at 2.71 to 2.80 Å and 1 Cs at 3.91 Å.", "Formation energy: −1.807 eV per atom, from bcc Cs (space group Im-3m), hcp Lu (space group P6_3/mmc) and trigonal Se (space group P3_121).", "Magnetism: no moments survive from a start with parallel spins.", "Band gap (LDA): 1.08 eV, indirect, from Γ to the zone-boundary point k = (1, 0, 0). The least direct gap is 1.21 eV, at Γ. Here k is in the reciprocal axes of the conventional cell."]}, "run_times": {"this_calculation": ["The learned potential PET-MAD, first guess at the structure, which DFT may not use (76 atoms): 16 s on 4 vCPUs (AMD EPYC).", "LDA single point, 2 runs (76 atoms): 45 s (18 k-points) and 73 s (8 k-points, spin-polarised) on 16 vCPUs (AMD EPYC).", "LDA relaxation (76 atoms, 8 k-points, 5 steps): 46 s on 16 vCPUs (AMD EPYC).", "LDA single point with band energies, 2 runs (76 atoms, 8 k-points): 49 s (bands at 8 k-points) and 99 s (bands at 12 k-points) on 16 vCPUs.", "Together these used 84 vCPU-minutes."]}}